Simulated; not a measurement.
{"material": "IrSn on GaP(001)", "family": "metallic compounds on III–V and II–VI semiconductors", "design": {"semiconductor": "GaP", "face": "(001)", "contact": "IrSn"}, "name": "IrSn on GaP(001)", "semiconductor": "GaP", "semiconductor_face": "(001)", "contact": "IrSn", "contact_structure": "relaxed from COD 1522618", "contact_space_group": "P6_3/mmc", "spin": "none, so any magnetic order is left out", "terminating_element": null, "segregated_element": null, "method": "Periodic cells of alternating semiconductor and contact, each with two interfaces and its own orientation of the contact, which takes the strain. The learned potential PET-MAD chose each cell's endings and arrangement. Our DFT code then relaxed all but the semiconductor's middle in r²SCAN (PAW, 480 eV). A barrier joins r²SCAN's Fermi level to the bulk's HSE06 band edges through the electrostatic potential in that middle, with spin–orbit coupling in the valence edge. It and the interface energy are means of the cell's two interfaces. The interface energy is against the bulk semiconductor and the strained contact, whose strain energy is the learned potential's, at the chemical potentials given, which are in the middle of any range that is left free, and against the pure element for any added atoms. That with no reservoir has each cell at the potentials that favour it least, of those that the two crystals allow. A relaxation has settled once its forces are under 0.12 eV/Å and the next step promises under 0.03 eV, or once they are under 0.35 eV/Å and two steps have gained under 0.03 eV.", "check_against_measurements": {"summary": "This method failed its comparison with measurements on such contacts. Against 47 published barriers of cleanly laid contacts on III–V crystals, nearly all pure metals and two on an antimony-covered face, it was 0.30 eV off (root mean square), and 0.19 eV too low on average. The difference between two contacts on one crystal was 0.22 eV off, which is worse than the 0.17 eV of predicting none, though the difference between two semiconductors under one metal did beat that. These compounds, the ordered alloys and interface energies are unchecked. So these values are this method's, and aren't known to be a real contact's.", "properties": {}}, "notes": ["every interface is clean and at 0 K; the search lets the outer 3 to 4 Å of each crystal mix, which for a reactive metal can take up most or all of the contact, as that may be only 11 Å thick", "the search is short and can miss the lowest arrangement, and the barriers have no image lowering or band bending", "the k-mesh is shifted to leave out the zone's centre, so states at a band's very edge aren't sampled; a negative barrier means that the Fermi level lies in the band, and its size is rough", "VASP supplied the band edges' small steps from the k-mesh to the true extrema, and the spin–orbit shift"], "caution": "Some of these results are doubtful; see the notes after them.", "electron_barrier_eV": 1.24, "hole_barrier_eV": 0.99, "hse06_band_gap_eV": 2.23, "interface_energy_J_per_m2": 0.74, "interface_energy_with_no_reservoir_J_per_m2": 0.97, "values_are": "means over the cells", "cells_without_a_result": 0, "barrier_standard_error_eV": 0.12, "barrier_standard_error_is": "from the difference between a cell's two interfaces", "chemical_potentials_against_the_elements_eV": {"Ga": -0.53, "P": -0.53, "Ir": -0.32, "Sn": -0.32}, "cells": [{"contact_face": "(10-10)", "contact_strains_percent": [2.6, -3.4], "area_angstrom2": 89.1, "formula": "Ga55Ir32P60Sn34", "electron_barrier_eV": 1.15, "hole_barrier_eV": 1.09, "interface_energy_J_per_m2": 0.72, "rough_electron_barriers_at_the_semiconductors_upper_and_lower_faces_from_the_field_in_its_middle_eV": [0.94, 1.36], "k_mesh": [4, 2, 1], "largest_force_eV_per_angstrom": 0.077, "relaxation_settled": true, "thickest_mixed_layer_angstrom": 1.0, "contact_atoms": 66, "contact_atoms_over_3.6_angstrom_from_the_semiconductors": 42, "structure_from_the_learned_potential": {"lattice_angstrom": [[7.707, 0.0, 0.0], [0.0, 11.561, 0.0], [-1.962, 5.506, 40.981]], "species": ["Sn", "Sn", "Sn", "Sn", "Ir", "Ir", "Ir", "Ir", "Ir", "Ir", "Ir", "Sn", "P", "Sn", "Sn", "Ir", "P", "P", "P", "P", "P", "Ga", "Ga", "Ga", "Ga", "Ga", "Ga", "P", "P", "P", "P", "P", "P", "Ga", "Ga", "Ga", "Ga", "Ga", "Ga", "P", "P", "P", "P", "P", "P", "Ga", "Ga", "Ga", "Ga", "Ga", "Ga", "P", "P", "P", "P", "P", "P", "Ga", "Ga", "Ga", "Ga", "Ga", "Ga", "P", "P", "P", "P", "P", "P", "Ga", "Ga", "Ga", "Ga", "Ga", "Ga", "P", "P", "P", "P", "P", "P", "Ga", "Ga", "Ga", "Ga", "Ga", "Ga", "P", "P", "P", "P", "P", "P", "Ga", "Ga", "Ga", "Ga", "Ga", "Ga", "P", "P", "P", "P", "P", "P", "Ga", "Ga", "Ga", "Ga", "Ga", "Ga", "P", "P", "P", "P", "P", "P", "Ga", "Ga", "Ga", "Ga", "Ga", "Ga", "P", "P", "P", "P", "P", "P", "Sn", "Sn", "Sn", "Ga", "Sn", "Sn", "Sn", "Sn", "Ir", "Ir", "Ir", "Ir", "Ir", "Ir", "Ir", "Ir", "Sn", "Sn", "Sn", "Sn", "Sn", "Sn", "Sn", "Sn", "Ir", "Ir", "Ir", "Ir", "Ir", "Ir", "Ir", "Ir", "Sn", "Sn", "Sn", "Sn", "Sn", "Sn", "Sn", "Sn", "Ir", "Ir", "Ir", "Ir", "Ir", "Ir", "Ir", "Ir", "Sn", "Sn", "Sn", "Sn"], "cartesian_positions_angstrom": [[3.888, 0.332, -16.506], [0.076, 5.826, -16.363], [4.0, 6.12, -16.363], [0.087, 0.2, -16.299], [6.05, 7.368, -15.162], [2.208, 4.525, -15.055], [1.852, 7.326, -14.984], [5.699, 10.507, -15.04], [2.154, 10.455, -15.014], [5.572, 1.768, -14.924], [2.252, 1.715, -14.767], [0.052, 3.073, -14.384], [3.936, 3.203, -14.357], [3.968, 8.687, -14.26], [0.064, 9.15, -14.329], [5.662, 4.279, -13.316], [5.771, 0.246, -13.132], [2.022, 0.168, -13.091], [5.813, 6.511, -13.003], [1.875, 6.886, -12.701], [1.935, 4.717, -12.69], [0.015, 0.095, -11.769], [3.909, 0.054, -11.678], [7.468, 4.02, -11.576], [3.946, 7.492, -11.579], [7.56, 7.447, -11.531], [3.993, 4.011, -11.525], [7.681, 9.608, -10.442], [3.879, 9.597, -10.377], [7.709, 1.979, -10.317], [3.855, 1.974, -10.287], [7.676, 5.731, -9.974], [3.9, 5.781, -9.984], [1.917, 9.608, -9.001], [5.792, 9.635, -8.959], [1.924, 1.954, -8.92], [5.787, 1.94, -8.917], [1.94, 5.772, -8.725], [5.784, 5.784, -8.644], [1.918, 11.543, -7.589], [5.785, 11.556, -7.561], [1.921, 7.76, -7.492], [5.789, 7.783, -7.456], [1.93, 3.812, -7.45], [5.781, 3.795, -7.434], [3.848, -0.006, -6.176], [3.854, 3.838, -6.104], [3.849, 7.73, -6.125], [0.005, -0.005, -6.169], [0.004, 3.842, -6.106], [0.008, 7.728, -6.117], [3.854, 1.927, -4.769], [3.854, 5.781, -4.769], [3.854, 9.634, -4.769], [0.0, 1.927, -4.769], [0.0, 5.781, -4.769], [0.0, 9.634, -4.769], [5.781, 9.634, -3.406], [5.781, 1.927, -3.406], [5.781, 5.781, -3.406], [1.927, 9.634, -3.406], [1.927, 1.927, -3.406], [1.927, 5.781, -3.406], [5.781, 0.0, -2.044], [5.781, 3.854, -2.044], [5.781, 7.708, -2.044], [1.927, 0.0, -2.044], [1.927, 3.854, -2.044], [1.927, 7.708, -2.044], [0.0, 7.708, -0.681], [0.0, 0.0, -0.681], [0.0, 3.854, -0.681], [3.854, 7.708, -0.681], [3.854, 0.0, -0.681], [3.854, 3.854, -0.681], [0.0, 9.634, 0.681], [0.0, 1.927, 0.681], [0.0, 5.781, 0.681], [3.854, 9.634, 0.681], [3.854, 1.927, 0.681], [3.854, 5.781, 0.681], [1.927, 5.781, 2.044], [1.927, 9.634, 2.044], [1.927, 1.927, 2.044], [5.781, 5.781, 2.044], [5.781, 9.634, 2.044], [5.781, 1.927, 2.044], [1.927, 7.708, 3.406], [1.927, 0.0, 3.406], [1.927, 3.854, 3.406], [5.781, 7.708, 3.406], [5.781, 0.0, 3.406], [5.781, 3.854, 3.406], [3.854, 3.854, 4.769], [3.854, 7.708, 4.769], [3.854, 0.0, 4.769], [7.708, 3.854, 4.769], [7.708, 7.708, 4.769], [7.708, 0.0, 4.769], [3.833, 5.779, 6.116], [3.825, 9.647, 6.154], [3.823, 1.914, 6.149], [7.727, 5.778, 6.112], [7.736, 9.647, 6.151], [7.735, 1.915, 6.147], [5.784, 5.774, 7.406], [5.78, 1.867, 7.44], [5.782, 9.699, 7.447], [1.923, 5.773, 7.496], [1.925, 9.626, 7.582], [1.924, 1.948, 7.573], [5.786, 7.743, 8.696], [5.78, 3.81, 8.699], [1.923, 7.639, 8.94], [5.783, 0.003, 8.93], [1.921, 3.916, 8.951], [1.922, 0.01, 8.986], [3.969, 7.681, 10.141], [7.594, 7.69, 10.158], [7.586, 3.858, 10.166], [3.969, 3.866, 10.159], [3.874, 0.051, 10.336], [-0.021, 0.051, 10.348], [4.639, 5.776, 11.454], [6.915, 5.774, 11.449], [3.885, 9.538, 11.591], [7.671, 9.552, 11.618], [3.966, 2.054, 11.654], [7.592, 2.045, 11.67], [1.927, 8.816, 13.097], [1.926, 2.552, 13.118], [5.775, 8.866, 13.22], [5.781, 2.562, 13.217], [7.647, 5.648, 14.016], [3.917, 5.67, 14.04], [7.695, 11.417, 14.691], [3.881, 11.482, 14.304], [1.905, 7.11, 15.06], [1.927, 4.228, 15.099], [5.781, 4.175, 15.151], [5.802, 7.151, 15.202], [2.041, 9.997, 15.444], [5.721, 1.389, 15.407], [1.996, 1.339, 15.467], [5.667, 10.012, 15.594], [3.84, 2.919, 16.587], [3.81, 8.344, 16.604], [0.022, 2.843, 16.52], [0.04, 8.504, 16.549], [1.924, 5.643, 17.485], [1.937, 11.39, 17.746], [5.78, 5.795, 17.54], [5.767, 11.631, 17.754], [0.079, 1.391, 18.85], [0.081, 7.127, 18.849], [3.765, 1.401, 18.872], [3.764, 7.077, 18.935], [-0.075, 4.262, 18.769], [-0.104, 10.012, 18.822], [3.922, 4.286, 18.848], [3.956, 9.983, 18.777], [1.914, 2.955, 20.027], [1.931, 8.75, 20.022], [5.788, 2.745, 20.079], [5.78, 8.475, 20.061], [-0.035, 5.643, 21.057], [-0.042, 11.463, 21.15], [3.873, 5.604, 21.216], [3.871, 11.387, 21.078], [5.697, 1.326, 22.382], [5.829, 7.092, 22.372], [1.974, 1.358, 22.214], [1.874, 7.136, 22.147], [5.863, 4.208, 22.373], [5.744, 9.944, 22.381], [1.827, 4.227, 22.361], [1.944, 10.045, 22.436], [0.018, 2.649, 23.598], [0.051, 8.535, 23.572], [3.826, 2.874, 23.534], [3.799, 8.445, 23.561]]}, "structure_relaxed_in_r2scan": {"lattice_angstrom": [[7.707, 0.0, 0.0], [0.0, 11.561, 0.0], [-1.926, 5.537, 40.888]], "species": ["Sn", "Sn", "Sn", "Sn", "Ir", "Ir", "Ir", "Ir", "Ir", "Ir", "Ir", "Sn", "P", "Sn", "Sn", "Ir", "P", "P", "P", "P", "P", "Ga", "Ga", "Ga", "Ga", "Ga", "Ga", "P", "P", "P", "P", "P", "P", "Ga", "Ga", "Ga", "Ga", "Ga", "Ga", "P", "P", "P", "P", "P", "P", "Ga", "Ga", "Ga", "Ga", "Ga", "Ga", "P", "P", "P", "P", "P", "P", "Ga", "Ga", "Ga", "Ga", "Ga", "Ga", "P", "P", "P", "P", "P", "P", "Ga", "Ga", "Ga", "Ga", "Ga", "Ga", "P", "P", "P", "P", "P", "P", "Ga", "Ga", "Ga", "Ga", "Ga", "Ga", "P", "P", "P", "P", "P", "P", "Ga", "Ga", "Ga", "Ga", "Ga", "Ga", "P", "P", "P", "P", "P", "P", "Ga", "Ga", "Ga", "Ga", "Ga", "Ga", "P", "P", "P", "P", "P", "P", "Ga", "Ga", "Ga", "Ga", "Ga", "Ga", "P", "P", "P", "P", "P", "P", "Sn", "Sn", "Sn", "Ga", "Sn", "Sn", "Sn", "Sn", "Ir", "Ir", "Ir", "Ir", "Ir", "Ir", "Ir", "Ir", "Sn", "Sn", "Sn", "Sn", "Sn", "Sn", "Sn", "Sn", "Ir", "Ir", "Ir", "Ir", "Ir", "Ir", "Ir", "Ir", "Sn", "Sn", "Sn", "Sn", "Sn", "Sn", "Sn", "Sn", "Ir", "Ir", "Ir", "Ir", "Ir", "Ir", "Ir", "Ir", "Sn", "Sn", "Sn", "Sn"], "cartesian_positions_angstrom": [[3.926, 0.311, -16.466], [0.14, 5.756, -16.302], [3.971, 6.122, -16.319], [0.095, 0.192, -16.259], [6.074, 7.326, -15.262], [2.234, 4.49, -15.061], [1.885, 7.348, -14.977], [5.722, 10.469, -14.997], [2.163, 10.406, -15.047], [5.622, 1.76, -14.907], [2.253, 1.677, -14.775], [0.088, 3.017, -14.341], [3.958, 3.153, -14.386], [4.012, 8.667, -14.19], [0.068, 9.111, -14.285], [5.672, 4.314, -13.338], [5.79, 0.23, -13.113], [2.017, 0.109, -13.106], [5.847, 6.537, -13.09], [1.842, 6.878, -12.697], [1.933, 4.706, -12.701], [0.026, 0.082, -11.769], [3.899, 0.056, -11.695], [7.485, 4.017, -11.597], [3.902, 7.544, -11.582], [7.548, 7.476, -11.528], [3.988, 4.0, -11.551], [7.669, 9.618, -10.414], [3.862, 9.623, -10.356], [7.708, 1.979, -10.326], [3.852, 1.975, -10.296], [7.658, 5.734, -9.998], [3.915, 5.789, -10.029], [1.905, 9.623, -8.988], [5.777, 9.639, -8.95], [1.918, 1.959, -8.931], [5.786, 1.933, -8.929], [1.942, 5.776, -8.766], [5.776, 5.777, -8.658], [1.912, 11.557, -7.581], [5.778, 11.56, -7.555], [1.921, 7.754, -7.504], [5.784, 7.775, -7.461], [1.932, 3.823, -7.468], [5.779, 3.792, -7.442], [3.842, -0.004, -6.178], [3.851, 3.837, -6.113], [3.844, 7.728, -6.132], [-0.001, -0.002, -6.171], [0.006, 3.841, -6.117], [0.008, 7.726, -6.125], [3.854, 1.927, -4.769], [3.854, 5.781, -4.769], [3.854, 9.634, -4.769], [0.0, 1.927, -4.769], [0.0, 5.781, -4.769], [0.0, 9.634, -4.769], [5.781, 9.634, -3.406], [5.781, 1.927, -3.406], [5.781, 5.781, -3.406], [1.927, 9.634, -3.406], [1.927, 1.927, -3.406], [1.927, 5.781, -3.406], [5.781, 0.0, -2.044], [5.781, 3.854, -2.044], [5.781, 7.708, -2.044], [1.927, 0.0, -2.044], [1.927, 3.854, -2.044], [1.927, 7.708, -2.044], [0.0, 7.708, -0.681], [0.0, 0.0, -0.681], [0.0, 3.854, -0.681], [3.854, 7.708, -0.681], [3.854, 0.0, -0.681], [3.854, 3.854, -0.681], [0.0, 9.634, 0.681], [0.0, 1.927, 0.681], [0.0, 5.781, 0.681], [3.854, 9.634, 0.681], [3.854, 1.927, 0.681], [3.854, 5.781, 0.681], [1.927, 5.781, 2.044], [1.927, 9.634, 2.044], [1.927, 1.927, 2.044], [5.781, 5.781, 2.044], [5.781, 9.634, 2.044], [5.781, 1.927, 2.044], [1.927, 7.708, 3.406], [1.927, 0.0, 3.406], [1.927, 3.854, 3.406], [5.781, 7.708, 3.406], [5.781, 0.0, 3.406], [5.781, 3.854, 3.406], [3.854, 3.854, 4.769], [3.854, 7.708, 4.769], [3.854, 0.0, 4.769], [7.708, 3.854, 4.769], [7.708, 7.708, 4.769], [7.708, 0.0, 4.769], [3.828, 5.779, 6.118], [3.822, 9.645, 6.152], [3.821, 1.914, 6.146], [7.723, 5.777, 6.116], [7.73, 9.645, 6.151], [7.728, 1.915, 6.148], [5.776, 5.767, 7.417], [5.772, 1.858, 7.453], [5.776, 9.688, 7.457], [1.919, 5.769, 7.507], [1.92, 9.626, 7.587], [1.92, 1.937, 7.578], [5.781, 7.73, 8.708], [5.762, 3.806, 8.711], [1.917, 7.638, 8.943], [5.768, -0.008, 8.927], [1.918, 3.905, 8.953], [1.916, 0.007, 8.984], [3.96, 7.661, 10.16], [7.589, 7.672, 10.181], [7.579, 3.855, 10.17], [3.954, 3.859, 10.192], [3.862, 0.032, 10.352], [-0.035, 0.028, 10.351], [4.637, 5.766, 11.483], [6.897, 5.758, 11.468], [3.874, 9.522, 11.606], [7.653, 9.542, 11.635], [3.946, 2.024, 11.684], [7.56, 2.032, 11.661], [1.919, 8.836, 13.128], [1.881, 2.543, 13.129], [5.744, 8.878, 13.263], [5.762, 2.538, 13.241], [7.627, 5.628, 14.045], [3.919, 5.733, 14.099], [7.678, 11.252, 14.642], [3.878, 11.648, 14.552], [1.858, 7.119, 15.084], [1.947, 4.238, 15.083], [5.747, 4.162, 15.171], [5.84, 7.169, 15.235], [2.086, 9.984, 15.472], [5.91, 1.431, 15.445], [1.791, 1.373, 15.487], [5.616, 9.994, 15.648], [3.811, 2.82, 16.544], [3.791, 8.252, 16.618], [0.024, 3.035, 16.595], [0.043, 8.559, 16.606], [1.926, 5.607, 17.484], [1.919, 11.365, 17.754], [5.799, 5.835, 17.569], [5.799, 11.676, 17.767], [0.118, 1.423, 18.819], [0.136, 7.15, 18.86], [3.753, 1.406, 18.88], [3.735, 7.062, 18.975], [-0.083, 4.292, 18.877], [-0.125, 10.033, 18.903], [3.95, 4.256, 18.769], [3.992, 9.996, 18.694], [1.936, 2.98, 20.024], [1.964, 8.823, 20.005], [5.79, 2.692, 20.089], [5.76, 8.461, 20.023], [0.015, 5.778, 21.092], [-0.003, 11.608, 21.158], [3.915, 5.479, 21.154], [3.897, 11.29, 21.052], [5.632, 1.318, 22.402], [5.746, 7.109, 22.324], [2.108, 1.371, 22.203], [2.049, 7.153, 22.093], [5.968, 4.243, 22.321], [5.851, 9.964, 22.337], [1.811, 4.249, 22.329], [1.905, 10.058, 22.416], [0.046, 2.598, 23.511], [0.085, 8.416, 23.498], [3.878, 3.03, 23.489], [3.846, 8.571, 23.52]]}}, {"contact_face": "(10-11)", "contact_strains_percent": [2.0, -3.4], "area_angstrom2": 104.0, "formula": "Ga62Ir36P64Sn40", "electron_barrier_eV": 1.34, "hole_barrier_eV": 0.89, "interface_energy_J_per_m2": 0.76, "rough_electron_barriers_at_the_semiconductors_upper_and_lower_faces_from_the_field_in_its_middle_eV": [1.22, 1.46], "k_mesh": [4, 2, 1], "largest_force_eV_per_angstrom": 0.069, "relaxation_settled": true, "thickest_mixed_layer_angstrom": 0.0, "contact_atoms": 76, "contact_atoms_over_3.6_angstrom_from_the_semiconductors": 52, "structure_from_the_learned_potential": {"lattice_angstrom": [[3.854, 7.707, 0.0], [-11.561, 3.854, 0.0], [-4.373, 3.437, 39.473]], "species": ["Ir", "Ir", "Ir", "Ir", "Sn", "Sn", "Sn", "Sn", "Ir", "Ir", "Ir", "Ir", "Sn", "Sn", "Sn", "Sn", "Ir", "Ir", "Ir", "Sn", "Sn", "Sn", "Ir", "Sn", "P", "P", "P", "P", "P", "P", "P", "Ga", "Ga", "Ga", "Ga", "Ga", "Ga", "Ga", "P", "P", "P", "P", "P", "P", "P", "Ga", "Ga", "Ga", "Ga", "Ga", "Ga", "Ga", "P", "P", "P", "P", "P", "P", "P", "Ga", "Ga", "Ga", "Ga", "Ga", "Ga", "Ga", "P", "P", "P", "P", "P", "P", "P", "Ga", "Ga", "Ga", "Ga", "Ga", "Ga", "Ga", "P", "P", "P", "P", "P", "P", "P", "Ga", "Ga", "Ga", "Ga", "Ga", "Ga", "Ga", "P", "P", "P", "P", "P", "P", "P", "Ga", "Ga", "Ga", "Ga", "Ga", "Ga", "Ga", "P", "P", "P", "P", "P", "P", "P", "Ga", "Ga", "Ga", "Ga", "Ga", "Ga", "Ga", "P", "P", "P", "P", "P", "P", "P", "Ga", "Ga", "Ga", "Ga", "Ga", "Ga", "Ga", "P", "P", "P", "P", "P", "P", "P", "P", "Ga", "Ga", "Ga", "Ga", "Ga", "Ga", "Sn", "Sn", "Ir", "Sn", "Ir", "Sn", "Ir", "Ir", "Sn", "Sn", "Sn", "Sn", "Ir", "Ir", "Ir", "Ir", "Sn", "Sn", "Sn", "Sn", "Ir", "Ir", "Ir", "Ir", "Sn", "Sn", "Sn", "Sn", "Ir", "Ir", "Ir", "Ir", "Sn", "Sn", "Sn", "Sn", "Ir", "Ir", "Ir", "Ir", "Sn", "Sn", "Sn", "Sn", "Ir", "Ir", "Ir", "Ir", "Sn", "Sn", "Sn", "Sn"], "cartesian_positions_angstrom": [[-9.605, 5.547, -15.501], [-1.898, 7.466, -15.455], [-5.782, 6.554, -15.516], [-1.943, 0.771, -15.474], [0.523, 6.18, -15.034], [-7.157, 4.281, -14.997], [-3.37, 5.239, -14.99], [-7.285, 11.08, -14.869], [-2.443, 9.7, -13.758], [-6.47, 8.773, -13.74], [-2.67, 2.929, -13.736], [1.414, 3.912, -13.703], [-9.479, 5.334, -12.897], [-5.592, 6.425, -12.891], [-1.748, 7.298, -12.818], [1.868, 8.22, -12.817], [-7.1, 4.37, -12.21], [0.522, 6.03, -12.259], [-3.342, 5.302, -12.155], [-4.681, 9.867, -12.214], [-0.791, 3.726, -12.091], [-4.664, 2.964, -11.952], [-7.32, 11.298, -11.913], [-8.3, 8.321, -11.88], [-7.623, 5.872, -10.505], [-0.017, 1.617, -10.52], [-3.786, 6.397, -10.173], [0.067, 6.724, -10.146], [-7.693, 9.903, -10.058], [-3.885, 8.718, -10.043], [-3.91, 1.293, -9.986], [-9.604, 5.752, -9.108], [-5.804, 5.862, -8.964], [-1.842, 1.821, -8.92], [-1.854, 5.987, -8.865], [1.915, 6.015, -8.769], [-1.979, 9.465, -8.727], [-5.784, 9.448, -8.757], [-1.894, 3.886, -7.692], [1.876, 3.871, -7.657], [-5.778, 3.854, -7.636], [-9.562, 3.845, -7.598], [-5.871, 7.607, -7.369], [1.99, 7.806, -7.318], [-1.946, 7.678, -7.266], [0.12, 0.004, -6.114], [-0.01, 3.853, -6.204], [-7.674, 3.865, -6.175], [-7.828, 7.7, -6.13], [0.032, 7.718, -6.044], [-3.83, 3.854, -6.226], [-3.926, 7.696, -6.055], [0.0, 1.927, -4.769], [0.0, 5.781, -4.769], [-7.708, 5.781, -4.769], [-7.708, 9.634, -4.769], [-3.854, 1.927, -4.769], [-3.854, 5.781, -4.769], [-3.854, 9.634, -4.769], [-5.781, 9.634, -3.406], [-9.634, 5.781, -3.406], [-1.927, 9.634, -3.406], [-5.781, 5.781, -3.406], [1.927, 5.781, -3.406], [-1.927, 1.927, -3.406], [-1.927, 5.781, -3.406], [-9.634, 3.854, -2.044], [1.927, 3.854, -2.044], [-5.781, 3.854, -2.044], [-5.781, 7.708, -2.044], [1.927, 7.708, -2.044], [-1.927, 3.854, -2.044], [-1.927, 7.708, -2.044], [-3.854, 7.708, -0.681], [-7.708, 3.854, -0.681], [0.0, 7.708, -0.681], [-3.854, 3.854, -0.681], [-7.708, 7.708, -0.681], [3.854, 7.708, -0.681], [0.0, 3.854, -0.681], [-3.854, 9.634, 0.681], [-7.708, 5.781, 0.681], [-3.854, 1.927, 0.681], [-3.854, 5.781, 0.681], [-7.708, 9.634, 0.681], [0.0, 1.927, 0.681], [0.0, 5.781, 0.681], [-1.927, 5.781, 2.044], [-1.927, 9.634, 2.044], [1.927, 5.781, 2.044], [-1.927, 1.927, 2.044], [-5.781, 5.781, 2.044], [-5.781, 9.634, 2.044], [-9.634, 5.781, 2.044], [-1.927, 7.708, 3.406], [-5.781, 3.854, 3.406], [1.927, 7.708, 3.406], [-1.927, 3.854, 3.406], [-5.781, 7.708, 3.406], [-9.634, 3.854, 3.406], [1.927, 3.854, 3.406], [0.0, 3.854, 4.769], [0.0, 7.708, 4.769], [-7.708, 7.708, 4.769], [3.854, 7.708, 4.769], [-3.854, 3.854, 4.769], [-3.854, 7.708, 4.769], [-7.708, 3.854, 4.769], [0.017, 5.779, 6.143], [-3.851, 1.93, 6.127], [-7.712, 9.647, 6.144], [-0.019, 1.919, 6.134], [-3.843, 5.768, 6.129], [-3.87, 9.644, 6.123], [-7.71, 5.773, 6.125], [-5.79, 1.949, 7.455], [-5.774, 5.763, 7.473], [-9.644, 5.77, 7.474], [-1.914, 5.744, 7.49], [-5.784, 9.678, 7.501], [-1.94, 1.907, 7.514], [1.937, 5.803, 7.533], [-5.763, 7.708, 8.781], [-1.882, 7.718, 8.773], [1.902, 3.825, 8.825], [-5.832, 3.844, 8.875], [-1.955, 3.822, 8.892], [-9.625, 3.896, 8.917], [1.96, 7.727, 8.942], [-3.799, 7.79, 10.066], [-7.696, 7.694, 10.101], [-0.001, 3.774, 10.229], [-3.922, 3.761, 10.227], [-0.031, 7.739, 10.217], [-7.715, 3.876, 10.323], [-11.508, 3.929, 10.345], [-3.898, 5.859, 11.424], [-0.125, 5.756, 11.511], [-7.716, 9.561, 11.486], [-3.907, 9.569, 11.578], [-7.619, 5.912, 11.686], [-3.866, 1.874, 11.694], [0.119, 1.99, 11.79], [-5.649, 6.418, 12.656], [1.871, 5.424, 12.712], [-2.05, 5.183, 12.813], [-5.859, 9.014, 12.895], [-5.873, 2.053, 12.974], [-1.901, 2.015, 13.152], [-9.522, 6.327, 13.383], [2.715, 7.3, 14.73], [-4.895, 5.048, 14.852], [-2.391, 3.835, 14.852], [-8.722, 4.23, 15.0], [1.692, 4.67, 15.005], [-0.897, 5.979, 15.267], [-6.356, 9.72, 15.161], [-6.256, 2.816, 15.192], [-4.019, 8.481, 15.545], [-7.533, 7.463, 15.654], [-3.873, 1.736, 15.666], [-0.054, 2.752, 15.657], [-3.224, 6.147, 16.583], [-10.961, 4.203, 16.608], [0.891, 7.101, 16.683], [-6.862, 5.143, 16.684], [-2.354, 3.854, 17.774], [1.643, 4.771, 17.831], [-6.213, 9.671, 17.91], [-6.108, 2.856, 17.931], [-3.784, 8.393, 18.216], [-7.55, 7.363, 18.325], [-3.69, 1.572, 18.325], [0.081, 2.61, 18.299], [2.568, 8.068, 18.577], [-1.404, 7.142, 18.398], [-9.09, 5.198, 18.344], [-5.153, 6.155, 18.568], [-0.535, 4.915, 19.551], [-4.358, 3.879, 19.686], [-8.243, 9.638, 19.73], [-8.246, 2.991, 19.617], [-3.521, 1.69, 21.022], [-3.589, 8.509, 20.961], [0.223, 2.734, 21.015], [-7.342, 7.44, 21.005], [-1.217, 7.234, 21.132], [-4.93, 6.212, 21.287], [2.721, 8.142, 21.275], [-8.933, 5.316, 21.085], [1.162, 5.988, 21.289], [-2.545, 4.93, 21.315], [-6.444, 10.747, 21.345], [-6.509, 4.078, 21.316], [-1.827, 2.773, 22.78], [-1.792, 9.606, 22.658], [-9.487, 7.688, 22.626], [-5.648, 8.568, 22.712], [-0.991, 7.36, 23.845], [-4.809, 6.39, 24.021], [2.918, 8.298, 23.984], [-8.709, 5.423, 23.793]]}, "structure_relaxed_in_r2scan": {"lattice_angstrom": [[3.854, 7.707, 0.0], [-11.561, 3.854, 0.0], [-4.377, 3.414, 39.466]], "species": ["Ir", "Ir", "Ir", "Ir", "Sn", "Sn", "Sn", "Sn", "Ir", "Ir", "Ir", "Ir", "Sn", "Sn", "Sn", "Sn", "Ir", "Ir", "Ir", "Sn", "Sn", "Sn", "Ir", "Sn", "P", "P", "P", "P", "P", "P", "P", "Ga", "Ga", "Ga", "Ga", "Ga", "Ga", "Ga", "P", "P", "P", "P", "P", "P", "P", "Ga", "Ga", "Ga", "Ga", "Ga", "Ga", "Ga", "P", "P", "P", "P", "P", "P", "P", "Ga", "Ga", "Ga", "Ga", "Ga", "Ga", "Ga", "P", "P", "P", "P", "P", "P", "P", "Ga", "Ga", "Ga", "Ga", "Ga", "Ga", "Ga", "P", "P", "P", "P", "P", "P", "P", "Ga", "Ga", "Ga", "Ga", "Ga", "Ga", "Ga", "P", "P", "P", "P", "P", "P", "P", "Ga", "Ga", "Ga", "Ga", "Ga", "Ga", "Ga", "P", "P", "P", "P", "P", "P", "P", "Ga", "Ga", "Ga", "Ga", "Ga", "Ga", "Ga", "P", "P", "P", "P", "P", "P", "P", "Ga", "Ga", "Ga", "Ga", "Ga", "Ga", "Ga", "P", "P", "P", "P", "P", "P", "P", "P", "Ga", "Ga", "Ga", "Ga", "Ga", "Ga", "Sn", "Sn", "Ir", "Sn", "Ir", "Sn", "Ir", "Ir", "Sn", "Sn", "Sn", "Sn", "Ir", "Ir", "Ir", "Ir", "Sn", "Sn", "Sn", "Sn", "Ir", "Ir", "Ir", "Ir", "Sn", "Sn", "Sn", "Sn", "Ir", "Ir", "Ir", "Ir", "Sn", "Sn", "Sn", "Sn", "Ir", "Ir", "Ir", "Ir", "Sn", "Sn", "Sn", "Sn", "Ir", "Ir", "Ir", "Ir", "Sn", "Sn", "Sn", "Sn"], "cartesian_positions_angstrom": [[-9.603, 5.539, -15.523], [-1.909, 7.462, -15.465], [-5.763, 6.548, -15.546], [-1.91, 0.773, -15.473], [0.537, 6.187, -15.051], [-7.134, 4.271, -15.005], [-3.354, 5.222, -15.012], [-7.263, 11.047, -14.893], [-2.471, 9.682, -13.734], [-6.476, 8.762, -13.722], [-2.622, 2.933, -13.734], [1.439, 3.937, -13.649], [-9.48, 5.344, -12.928], [-5.61, 6.4, -12.921], [-1.778, 7.284, -12.837], [1.882, 8.214, -12.831], [-7.128, 4.351, -12.217], [0.485, 6.059, -12.287], [-3.363, 5.3, -12.167], [-4.682, 9.84, -12.202], [-0.766, 3.729, -12.069], [-4.653, 2.968, -11.994], [-7.3, 11.314, -11.912], [-8.242, 8.234, -11.828], [-7.626, 5.855, -10.502], [-0.013, 1.643, -10.498], [-3.786, 6.385, -10.165], [0.056, 6.733, -10.146], [-7.702, 9.9, -10.067], [-3.897, 8.703, -10.023], [-3.892, 1.294, -9.994], [-9.608, 5.75, -9.101], [-5.807, 5.857, -8.961], [-1.833, 1.819, -8.91], [-1.856, 5.986, -8.846], [1.917, 6.004, -8.777], [-1.971, 9.47, -8.738], [-5.79, 9.466, -8.756], [-1.895, 3.885, -7.676], [1.878, 3.869, -7.649], [-5.782, 3.853, -7.63], [-9.57, 3.848, -7.589], [-5.876, 7.612, -7.373], [1.982, 7.794, -7.32], [-1.946, 7.688, -7.262], [0.11, 0.002, -6.117], [-0.011, 3.853, -6.203], [-7.679, 3.864, -6.175], [-7.83, 7.701, -6.132], [0.032, 7.72, -6.044], [-3.835, 3.853, -6.226], [-3.93, 7.696, -6.061], [0.0, 1.927, -4.769], [0.0, 5.781, -4.769], [-7.708, 5.781, -4.769], [-7.708, 9.634, -4.769], [-3.854, 1.927, -4.769], [-3.854, 5.781, -4.769], [-3.854, 9.634, -4.769], [-5.781, 9.634, -3.406], [-9.634, 5.781, -3.406], [-1.927, 9.634, -3.406], [-5.781, 5.781, -3.406], [1.927, 5.781, -3.406], [-1.927, 1.927, -3.406], [-1.927, 5.781, -3.406], [-9.634, 3.854, -2.044], [1.927, 3.854, -2.044], [-5.781, 3.854, -2.044], [-5.781, 7.708, -2.044], [1.927, 7.708, -2.044], [-1.927, 3.854, -2.044], [-1.927, 7.708, -2.044], [-3.854, 7.708, -0.681], [-7.708, 3.854, -0.681], [0.0, 7.708, -0.681], [-3.854, 3.854, -0.681], [-7.708, 7.708, -0.681], [3.854, 7.708, -0.681], [0.0, 3.854, -0.681], [-3.854, 9.634, 0.681], [-7.708, 5.781, 0.681], [-3.854, 1.927, 0.681], [-3.854, 5.781, 0.681], [-7.708, 9.634, 0.681], [0.0, 1.927, 0.681], [0.0, 5.781, 0.681], [-1.927, 5.781, 2.044], [-1.927, 9.634, 2.044], [1.927, 5.781, 2.044], [-1.927, 1.927, 2.044], [-5.781, 5.781, 2.044], [-5.781, 9.634, 2.044], [-9.634, 5.781, 2.044], [-1.927, 7.708, 3.406], [-5.781, 3.854, 3.406], [1.927, 7.708, 3.406], [-1.927, 3.854, 3.406], [-5.781, 7.708, 3.406], [-9.634, 3.854, 3.406], [1.927, 3.854, 3.406], [0.0, 3.854, 4.769], [0.0, 7.708, 4.769], [-7.708, 7.708, 4.769], [3.854, 7.708, 4.769], [-3.854, 3.854, 4.769], [-3.854, 7.708, 4.769], [-7.708, 3.854, 4.769], [0.014, 5.78, 6.144], [-3.85, 1.931, 6.13], [-7.715, 9.648, 6.142], [-0.019, 1.921, 6.135], [-3.845, 5.769, 6.131], [-3.868, 9.645, 6.123], [-7.713, 5.775, 6.127], [-5.791, 1.95, 7.46], [-5.779, 5.766, 7.475], [-9.647, 5.771, 7.477], [-1.918, 5.746, 7.494], [-5.786, 9.683, 7.498], [-1.94, 1.906, 7.52], [1.933, 5.806, 7.532], [-5.765, 7.716, 8.776], [-1.889, 7.72, 8.779], [1.898, 3.832, 8.826], [-5.834, 3.846, 8.872], [-1.953, 3.824, 8.894], [-9.634, 3.897, 8.912], [1.951, 7.724, 8.943], [-3.809, 7.789, 10.074], [-7.697, 7.694, 10.096], [-0.001, 3.775, 10.239], [-3.922, 3.769, 10.225], [-0.042, 7.735, 10.226], [-7.728, 3.878, 10.318], [-11.519, 3.925, 10.346], [-3.912, 5.861, 11.432], [-0.136, 5.758, 11.526], [-7.724, 9.561, 11.482], [-3.927, 9.576, 11.576], [-7.617, 5.908, 11.667], [-3.879, 1.884, 11.687], [0.117, 1.983, 11.796], [-5.666, 6.396, 12.659], [1.862, 5.433, 12.724], [-2.077, 5.116, 12.787], [-5.872, 9.015, 12.905], [-5.892, 2.114, 12.981], [-1.911, 2.016, 13.148], [-9.521, 6.342, 13.377], [2.721, 7.267, 14.746], [-4.882, 5.025, 14.883], [-2.384, 3.847, 14.859], [-8.708, 4.231, 14.971], [1.679, 4.659, 15.009], [-0.88, 5.966, 15.265], [-6.311, 9.723, 15.197], [-6.267, 2.822, 15.226], [-3.996, 8.474, 15.559], [-7.539, 7.492, 15.673], [-3.878, 1.752, 15.685], [-0.038, 2.754, 15.669], [-3.205, 6.156, 16.592], [-10.936, 4.211, 16.58], [0.885, 7.114, 16.684], [-6.872, 5.164, 16.677], [-2.365, 3.86, 17.796], [1.643, 4.774, 17.831], [-6.205, 9.68, 17.941], [-6.114, 2.872, 17.954], [-3.771, 8.4, 18.218], [-7.544, 7.365, 18.336], [-3.688, 1.581, 18.331], [0.093, 2.609, 18.3], [2.578, 8.06, 18.555], [-1.4, 7.144, 18.402], [-9.089, 5.184, 18.358], [-5.141, 6.157, 18.564], [-0.522, 4.906, 19.529], [-4.365, 3.881, 19.696], [-8.24, 9.635, 19.727], [-8.235, 2.979, 19.629], [-3.515, 1.7, 21.022], [-3.578, 8.466, 20.939], [0.24, 2.701, 20.996], [-7.344, 7.436, 21.007], [-1.186, 7.238, 21.136], [-4.954, 6.206, 21.286], [2.7, 8.139, 21.254], [-8.912, 5.307, 21.108], [1.163, 5.964, 21.271], [-2.552, 4.965, 21.284], [-6.455, 10.763, 21.336], [-6.506, 4.064, 21.324], [-1.803, 2.8, 22.745], [-1.806, 9.585, 22.638], [-9.49, 7.664, 22.617], [-5.636, 8.568, 22.699], [-0.996, 7.348, 23.859], [-4.782, 6.401, 24.028], [2.889, 8.307, 23.974], [-8.712, 5.41, 23.828]]}}], "notes_on_the_results": {"notes": ["in cell 1 the two interfaces together are rich in the semiconductor's anions, as the search could choose among a face's endings and add atoms; a real contact with fewer to draw on could have another barrier", "the search could add or remove atoms at the chemical potentials given, as if from a reservoir, and the interface energy includes what that gained; had the two crystals been their only source, with pure elements left over, the same cells would give 0.97 J/m², or less if those elements reacted in turn"]}, "run_times": ["structure search with the learned potential PET-MAD, 3 runs (156 to 202 atoms): 603 to 675 s each on 16 vCPUs (Intel Xeon).", "r²SCAN relaxation in our DFT code, 2 runs (181 to 202 atoms): 376 to 428 s each on 16 vCPUs (AMD EPYC).", "r²SCAN single point in our DFT code (181 atoms): 1,157 s on 16 vCPUs (AMD EPYC).", "r²SCAN single point in our DFT code (202 atoms): 114 s on 60 vCPUs (AMD EPYC)."]}